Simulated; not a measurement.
{"formula": "Ac2PuO6", "space_group": "Pnnm", "property": "electric field gradients and quadrupole couplings", "method": {"name": "r²SCAN+U (U = 1 eV on Pu)", "program": "dft", "known_error": "In our tests on 74 crystals, none a known magnet or with a U, 83 quadrupole couplings lay typically 10% from the measured ones, but small ones can be far off, and in four salts with nearly degenerate d orbitals Fe's Mössbauer splittings were mostly 1.6 to 3 times too large."}, "notes": ["The gradients are for atoms at rest. Vzz is the tensor's principal value of largest size. A coupling is the size of eQVzz/h, for the isotope's tabulated quadrupole moment Q (Stone, IAEA, INDC(NDS)-0833, 2021). A site's number counts its element's sites in the structure's order.", "Spin–orbit coupling is left out, which can move the gradients at and beside Pu. In our tests it moved some heavy elements' by next to nothing, and Bi's in Bi₂Se₃ by over half.", "We haven't compared a gradient at Ac with measurement, so the known error doesn't cover it.", "The gradients are those of the magnetic state, whose order, uneven filling of the orbitals or slight distortion can give a site a gradient or an asymmetry that the structure's symmetry forbids. Where it makes a site's atoms differ, the largest is given. An NQR line leaves out the hyperfine field of that order, which would split it.", "The remaining notes are on the crystal's structure and ground state.", "r²SCAN+U can choose the wrong magnetic order, or give one to a crystal that really has none."], "caution": "The crystal's structure or ground state is in some doubt; see the notes after the results.", "values": {"sites": {"Ac": {"Vzz_1e21_V_per_m2": 30.8, "asymmetry": 0.36}, "Pu": {"Vzz_1e21_V_per_m2": null}, "O1": {"Vzz_1e21_V_per_m2": 3.42, "asymmetry": 0.07, "Vzz_axis": "towards a neighbouring Pu", "isotope": "17O", "quadrupole_coupling_size_MHz": 2.12, "highest_NQR_line_MHz": 0.635}, "O2": {"Vzz_1e21_V_per_m2": 3.15, "asymmetry": 0.67, "Vzz_axis": "towards a neighbouring Pu", "isotope": "17O", "quadrupole_coupling_size_MHz": 1.95, "highest_NQR_line_MHz": 0.544}}}, "structure": {"cell": {"a": 6.064, "b": 6.173, "c": 9.641}, "sites": [["Ac", "4e", 0, 0, 0.28], ["Pu", "2c", 0, 0.5, 0], ["O", "4g", 0.2798, 0.3391, 0], ["O", "8h", 0.1515, 0.6909, 0.1562]], "relaxed_in": "r²SCAN+U (U = 1 eV on Pu)", "starting_structure": "a calculated one from the Alexandria database"}, "ground_state": {"method": "r²SCAN+U", "program": "dft", "energy_above_hull_meV_per_atom": 81, "magnetic_order": "ferromagnetic", "kind_of_order_is_decided_in_this_method": false}, "notes_on_the_results": {"notes": ["In 10²¹ V/m², Vzz comes out as +41.7 (asymmetry 0.09) at Pu. That isn't given as a value, since the f shell may be partly filled, and this calculation can't be relied on for which of its orbitals are filled.", "By Löwdin's projections, O1's p orbital along the axis of Vzz holds 1.48 electrons, and the two across it 1.60 each on average; O2's p orbital along the axis of Vzz holds 1.53 electrons, and the two across it 1.63 each on average. These counts move charge from anions to cations, so they compare only between sites with like neighbours, and to about 0.03 electron. In our tests an imbalance of under 0.2 electron followed the gradient poorly.", "The remaining notes are on the crystal's structure and ground state.", "The ground state's moments on plutonium are the spins alone, without the orbital moments that spin–orbit coupling brings. The real moments on plutonium, and their order, may be quite different, or they may vanish.", "The magnetic order is undecided, since the lowest states are too close to rank with confidence.", "The gap depends on the order: in r²SCAN+U and on the same k-points, another state, with opposed spins and no net moment, has a gap that is 0.13 eV wider.", "The electrons with a U may settle in several states, and this is the lowest that a search found in this cell."]}, "run_times": {"this_property": ["r²SCAN+U single point with electric field gradients (18 atoms, 144 k-points, spin-polarised): 61 s on 16 vCPUs (Intel Xeon).", "r²SCAN+U single point (18 atoms, 144 k-points, spin-polarised): 51 s on 16 vCPUs (AMD EPYC).", "Together these used 30 vCPU-minutes."]}}